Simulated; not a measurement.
{"formula": "Ca6PdAg5", "space_group": "Cmmm", "property": "plasma frequency and Fermi velocity", "method": {"name": "r²SCAN", "program": "The DFT code and BoltzTraP2 26.3.1", "known_error": "In our tests on 28 metals, its plasma frequencies missed the measured ones by 13% in the median and were mostly too high, most of all in the magnets Fe and FeSn, at 1.7 and 2.6 times the measured."}, "notes": ["BoltzTraP2 interpolated the bands from 5941 irreducible k-points. The sums over the Fermi surface are at 300 K, without spin–orbit coupling. The plasma frequency is Drude's, unscreened. All electrons are taken to have one mean free path λ, which isn't calculated. Correlations that make electrons heavier are left out."], "values": {"plasma_frequency_eV": 5.68, "rms_fermi_velocity_1e5_m_per_s": 6.38, "resistivity_times_mean_free_path_1e-16_ohm_m2": 11.0, "lowest_plasma_frequency_eV": 5.6, "highest_plasma_frequency_eV": 5.75, "resistivity_times_mean_free_path_along_best_axis_1e-16_ohm_m2": 10.8, "resistivity_times_mean_free_path_along_worst_axis_1e-16_ohm_m2": 11.1}, "structure": {"cell": {"a": 5.174, "b": 15.496, "c": 7.306}, "sites": [["Ca", "4k", 0, 0, 0.2424], ["Ca", "8n", 0, 0.3373, 0.2465], ["Pd", "2b", 0.5, 0, 0], ["Ag", "2c", 0.5, 0, 0.5], ["Ag", "4i", 0, 0.1699, 0], ["Ag", "4j", 0, 0.1682, 0.5]], "relaxed_in": "r²SCAN", "starting_structure": "a calculated one from the Alexandria database"}, "ground_state": {"method": "r²SCAN", "program": "dft", "energy_above_hull_meV_per_atom": 32, "magnetic_order": "none"}, "notes_on_the_results": {"notes": ["The plasma frequency is 5.75 eV along a, 5.69 along b and 5.60 along c, with a root mean square of 5.68. On their own k-mesh, these sums have 0.74 states per eV and atom at the Fermi level.", "The resistivity times λ is 10.8 × 10⁻¹⁶ Ω m² along a, 10.9 along c and 11.1 along b, with a harmonic mean of 11.0."]}, "run_times": {"this_property": ["r²SCAN single point with band energies, 19 runs (12 atoms, 160 k-points): from 15 s (bands at 60 k-points) to 57 s (bands at 848 k-points) on 16 vCPUs (AMD EPYC), summing to 10 min.", "BoltzTraP2, band interpolation and Boltzmann transport, 5 runs (12 atoms, 7 bands): from 7 s (330 irreducible k-points) to 25 s (2,169 irreducible k-points) on 4 vCPUs (AMD EPYC), summing to 59 s.", "BoltzTraP2, band interpolation and Boltzmann transport (12 atoms, 7 bands, 5,941 irreducible k-points): 1.8 min on 32 vCPUs (AMD EPYC).", "Together these used 3.7 vCPU-hours."]}}